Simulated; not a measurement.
{"formula": "BiRhIrO6", "space_group": "P4_2nm", "property": "electric field gradients and quadrupole couplings", "method": {"name": "r²SCAN", "program": "dft", "known_error": "These runs use the DFT code's usual PAW data, as the ground state did."}, "notes": ["Spin–orbit coupling is left out, which can move the gradients at and beside Bi and Ir. In our tests it moved some heavy elements' by next to nothing, and Bi's in Bi₂Se₃ by over half.", "The gradients are those of the magnetic state, whose order, uneven filling of the orbitals or slight distortion can give a site a gradient or an asymmetry that the structure's symmetry forbids. Where it makes a site's atoms differ, the largest is given. An NQR line leaves out the hyperfine field of that order, which would split it.", "The gradient at Ir depends on how its open d shell is filled, which spin–orbit coupling, left out here, can change. In our tests on four salts of Fe with nearly degenerate d orbitals, the splittings were mostly 1.6 to 3 times too large.", "The remaining notes are on the crystal's structure and ground state.", "Without a U, r²SCAN can turn an insulating oxide or halide with moments into a metal.", "The magnetic orders were compared without spin–orbit coupling, which is strong on Ir, and can change which is lowest.", "r²SCAN can give a metal moments that are too large, or that the real one lacks, and can choose the wrong order."], "caution": "Some of these results are doubtful; see the notes after them.", "values": {"sites": {"Bi": {"Vzz_1e21_V_per_m2": 19.7, "asymmetry": 0.47, "Vzz_axis": "at right angles to c", "isotope": "209Bi", "quadrupole_coupling_size_MHz": 201, "highest_NQR_line_MHz": 32.9}, "Rh": {"Vzz_1e21_V_per_m2": 5.14, "asymmetry": 0.24}, "Ir": {"Vzz_1e21_V_per_m2": -14.7, "asymmetry": 0.7, "isotope": "191Ir", "quadrupole_coupling_size_MHz": 290, "highest_NQR_line_MHz": 156}, "O1": {"Vzz_1e21_V_per_m2": -10.9, "asymmetry": 0.18, "isotope": "17O", "quadrupole_coupling_size_MHz": 6.77, "highest_NQR_line_MHz": 2.02}, "O2": {"Vzz_1e21_V_per_m2": -14.2, "asymmetry": 0.15, "isotope": "17O", "quadrupole_coupling_size_MHz": 8.81, "highest_NQR_line_MHz": 2.63}, "O3": {"Vzz_1e21_V_per_m2": -11.9, "asymmetry": 0.32, "isotope": "17O", "quadrupole_coupling_size_MHz": 7.39, "highest_NQR_line_MHz": 2.17}}}, "structure": {"cell": {"a": 4.695, "c": 9.712}, "sites": [["Bi", "2a", 0, 0, 0], ["Rh", "2a", 0, 0, 0.333], ["Ir", "2a", 0, 0, 0.6679], ["O", "4c", 0.1752, 0.1752, 0.5014], ["O", "4c", 0.1974, 0.1974, 0.8227], ["O", "4c", 0.2058, 0.2058, 0.1775]], "relaxed_in": "r²SCAN", "starting_structure": "a calculated one from the Alexandria database"}, "ground_state": {"method": "r²SCAN", "program": "dft", "energy_above_hull_meV_per_atom": 91, "magnetic_order": "antiferromagnetic", "kind_of_order_is_decided_in_this_method": false}, "notes_on_the_results": {"notes": ["The gradients are for atoms at rest. Vzz is the tensor's principal value of largest size. A coupling is the size of eQVzz/h, for the isotope's tabulated quadrupole moment Q (Stone, IAEA, INDC(NDS)-0833, 2021, and for Bi arXiv:2503.19488). A site's number counts its element's sites in the structure's order.", "By Löwdin's projections in the DFT code, Bi's p orbital along the axis of Vzz holds 0.51 electrons, and the two across it 0.54 each on average. These counts move charge from anions to cations, so they compare only between sites with like neighbours, and to about 0.03 electron. In our tests an imbalance of under 0.2 electron followed the gradient poorly.", "The gradient at Ir is less sure than the known error says.", "At Rh, Ir, O1, O2 and O3, a coarser mesh of k-points may change the gradient by up to a quarter, or by 0.04 × 10²¹ V/m² where it is small.", "The remaining notes are on the crystal's structure and ground state.", "The magnetic order is undecided, since the lowest states are too close to rank with confidence."]}, "run_times": {"this_property": ["r²SCAN single point with electric field gradients (18 atoms, 968 k-points, spin-polarised): 17 min on 4 vCPUs (Intel Xeon).", "r²SCAN single point with electric field gradients on a coarser k-mesh as a check (18 atoms, 432 k-points, spin-polarised): 3.1 min on 4 vCPUs (Intel Xeon).", "r²SCAN single point (18 atoms, 432 k-points, spin-polarised): 1.8 min on 16 vCPUs (Intel Xeon).", "Together these used 1.8 vCPU-hours."]}}